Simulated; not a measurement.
{"formula": "C7H6ClNO", "space_group": "P2_1/c", "property": "relaxed structure and formation energy", "method": {"name": "r²SCAN+rVV10", "program": "dft", "known_error": "On molecular and organic crystals with hydrogen in our tests, none with a Hubbard U, it put 14 formation energies 0.1 eV per atom below their measured enthalpies, and made volumes 5% too small, on average. Its competing phases and elements may have used any of our builds. Put on one zero, their energies agreed within 0.13 meV per atom in nine of ten, but about one magnetic run in fifty ended in another state."}, "notes": ["The hull is built from a list of measured and predicted phases of these elements, in the same method. Most of those were relaxed by a learned potential and then loosely by DFT, which in a few left the potential's cell as it was.", "The formation energy leaves out zero-point energy, which matters with so much hydrogen.", "The cohesive energy is relative to free atoms, and not to free molecules.", "An organic compound can lie far above the hull and still keep, since its bonds change only over high barriers.", "The groups are judged by their atoms' distances, and leave out bonds to metals.", "A label such as C1 counts that element's sites, in the structure's order.", "The formation energy is relative to graphite, H₂ molecules, O₂ molecules, N₂ molecules and Cl₂ molecules.", "Our list of phases has no other structure of this formula, so none was compared.", "In a crystal of molecules, the gap in r²SCAN+rVV10 was typically 35 to 45% narrower than by G₀W₀ in our tests."], "structure": {"cell": {"a": 3.761, "b": 13.737, "c": 12.707, "beta": 92.97}, "sites": [["C", "4e", 0.0365, 0.034, 0.2558], ["C", "4e", 0.0305, 0.6334, 0.4078], ["C", "4e", 0.0942, 0.1211, 0.2016], ["C", "4e", 0.142, 0.0236, 0.361], ["C", "4e", 0.2748, 0.1956, 0.2576], ["C", "4e", 0.3104, 0.1002, 0.4153], ["C", "4e", 0.3797, 0.1865, 0.3635], ["H", "4e", 0.0614, 0.195, 0.0472], ["H", "4e", 0.0899, 0.0261, 0.7865], ["H", "4e", 0.0929, 0.5446, 0.9006], ["H", "4e", 0.3941, 0.0925, 0.4977], ["H", "4e", 0.5164, 0.2465, 0.4032], ["H", "4e", 0.5038, 0.5396, 0.5749], ["O", "4e", 0.3397, 0.5938, 0.5553], ["N", "4e", 0.25, 0.5724, 0.451], ["Cl", "4e", 0.3836, 0.1963, 0.6952]], "relaxed_in": "r²SCAN+rVV10", "before_relaxation": {"source": "a measured one from the Crystallography Open Database", "space_group": "P2_1/c", "cell": {"a": 3.923, "b": 14.16, "c": 12.895, "beta": 93.54}, "sites": [["C", "4e", 0.0359, 0.0389, 0.2551], ["C", "4e", 0.0503, 0.6332, 0.4074], ["C", "4e", 0.0775, 0.123, 0.201], ["C", "4e", 0.1481, 0.0298, 0.3578], ["C", "4e", 0.2457, 0.1959, 0.2551], ["C", "4e", 0.3068, 0.1043, 0.4093], ["C", "4e", 0.3585, 0.1876, 0.3584], ["H", "4e", 0.0206, 0.184, 0.0537], ["H", "4e", 0.07, 0.0121, 0.7789], ["H", "4e", 0.1167, 0.5269, 0.8924], ["H", "4e", 0.3793, 0.0982, 0.479], ["H", "4e", 0.4681, 0.2379, 0.3929], ["H", "4e", 0.4798, 0.5557, 0.5775], ["O", "4e", 0.3465, 0.5956, 0.5528], ["N", "4e", 0.2566, 0.5734, 0.4488], ["Cl", "4e", 0.328, 0.198, 0.6927]]}}, "values": {"formation_energy_eV_per_atom": -0.066, "energy_above_hull_meV_per_atom": 399, "cohesive_energy_eV_per_atom": 4.87, "band_gap_eV": 3.18, "gap_is_direct": true, "least_direct_gap_eV": 3.18, "density_g_per_cm3": 1.58, "volume_Å3_per_atom": 10.24, "magnetic_order": "none", "covalent_groups_of_non_metals_per_formula_unit": {"C7H6ClNO": 1}, "dimensions_of_bonding": 0, "is_polar": false, "nearest_neighbours_Å": {"H–O": 0.99, "C–H": 1.08, "C–N": 1.28, "C–C": 1.38, "C–Cl": 1.74}, "neighbours": {"C1, C4, C6 and C7": "1 H at 1.08 Å and 2 C at 1.38 to 1.40 Å (C–C–C 119 to 121°)", "C2": "1 H at 1.09 Å, 1 N at 1.28 Å and 1 C at 1.45 Å (N–C–C 120°)", "C3": "3 C (2 at 1.40 and 1 at 1.45 Å)", "C5": "2 C at 1.39 and 1.40 Å (122° apart) and 1 Cl at 1.74 Å", "H1, H2, H3, H4 and H5": "1 C at 1.08 to 1.09 Å", "H6": "1 O at 0.99 Å, facing 1 N at 1.83 Å (O–H···N 154°)", "O": "1 H at 0.99 Å and 1 N at 1.38 Å", "N": "1 C at 1.28 Å and 1 O at 1.38 Å (C–N–O 113°)", "Cl": "1 C at 1.74 Å"}, "lowest_mixture_of_other_formulas": [{"formula": "C", "share_of_atoms": 0.438}, {"formula": "NH4Cl", "space_group": "P-43m", "share_of_atoms": 0.375, "formation_energy_eV_per_atom": -0.706, "structure_is_from": "the Materials Project"}, {"formula": "H2O", "space_group": "R-3", "share_of_atoms": 0.188, "formation_energy_eV_per_atom": -1.067, "structure_is_from": "the Materials Project"}], "energy_above_that_mixture_meV_per_atom": 399}, "measured": ["Measured at 298 K: a = 3.923 Å, b = 14.160 Å, c = 12.895 Å and β = 93.54° (Acta Crystallographica E, 2006; COD 2208038). The relaxed volume is 8.3% smaller. In the measured cell, the relaxed fractional coordinates put every atom but H within 0.22 Å of its measured place, and every H within 0.29 Å. A measured place of H is often rough, above all where it was found with X-rays, which hardly see H and put it too near the atom that it is bonded to."], "notes_on_the_results": {"notes": ["DFT reaches this structure both by itself and after a learned potential has taken the relaxation's first steps. No distortion of lower symmetry was looked for, except any that an order of spins or orbitals brings, so the crystal may be unstable against one.", "Its volume ends 8% smaller than in the measured structure from which it began. The calculation leaves out thermal and zero-point expansion.", "The strongest bonds, judged by their lengths, form separate C₇H₆ONCl groups, and the shortest contact between those is H–N at 1.83 Å. Between atoms other than H it is O–N at 2.76 Å.", "No moments survive from a start with parallel spins.", "The band gap is direct, at a point near k = (0.03, 0, −0.08). Here k is in the reciprocal axes of the conventional cell."]}, "run_times": {"relaxation_and_ground_state": ["The learned potential PET-MAD, first guess at the structure, which DFT may not use (64 atoms): 33 s on 4 vCPUs (AMD EPYC).", "r²SCAN+rVV10 single point, 2 runs (64 atoms, 12 k-points, spin-polarised): 14 to 15 s each on 16 vCPUs (AMD EPYC).", "r²SCAN+rVV10 relaxation, 4 runs (64 atoms): from 11 s (20 k-points, 2 steps) to 33 s (12 k-points, 14 steps) on 16 vCPUs (AMD EPYC), summing to 88 s.", "r²SCAN+rVV10 single point with band energies, 3 runs (64 atoms, 20 k-points): from 13 s (bands at 14 k-points) to 30 s (bands at 91 k-points) on 16 vCPUs (AMD EPYC), summing to 57 s.", "Together these used 49 vCPU-minutes."]}}